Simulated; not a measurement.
{"formula": "CuF3", "space_group": "C2/m", "property": "one free layer's structure and bands, and the energy to peel it off the crystal", "method": {"name": "r²SCAN+rVV10, with HSE06 for the gap that is marked so", "program": "dft", "known_error": "Layers with moments or a Hubbard U are all but untested against measurement, and in our tests of r²SCAN+rVV10 on others its exfoliation energies lay within the wide scatter of measurements for three crystals and 35% under the one measurement for a fourth, the gaps of 11 monolayers were on average a fifth narrower than tunnelling spectra give on a substrate (which itself narrows them), and the ionisation energies of three dichalcogenides were within 0.15 eV of the usual values on a substrate, so that with the narrow gaps their affinities came out 0.4 to 0.6 eV too large, while wide-gap BN's ionisation energy was 1.5 eV too small. Those tests were all without HSE06."}, "notes": ["The layer's values leave out spin–orbit coupling.", "The free layer keeps the order of spins that it has within the crystal, though the crystal as a whole is antiferromagnetic, and no other was tried.", "The shortest contact between the crystal's layers is F–F.", "The layer was relaxed with about 14 Å of vacuum between its images, keeping its symmetry, and wasn't tested for distortions or unstable vibrations. Its cell is converged to about 0.3% by its stress, with any steps made between relaxations in fixed cells.", "The space group and the ground state are the bulk crystal's, as are the sizes of the errors in the later notes, though their warnings about the method hold for the layer too.", "The remaining notes are on the crystal's structure and ground state.", "Without a U, the gap in r²SCAN+rVV10 of a compound with moments on an open d shell can be several times too narrow.", "r²SCAN+rVV10 can choose the wrong magnetic order, or give one to a crystal that really has none."], "caution": "Some of these results are doubtful; see the notes after them.", "structure": {"free_layer": {"layer_group_in_its_standard_setting": "p-31m", "cell": {"a": 4.983, "b": 4.983, "gamma": 120.0}, "columns": ["element", "x", "y", "height_Å", "moment_within_its_sphere_μB"], "atoms": [["Cu", 0.3333, 0.6667, 0.0, 1.2], ["Cu", 0.6667, 0.3333, 0.0, 1.2], ["F", 0.0, 0.3616, -1.023, 0.27], ["F", 0.3616, 0.0, -1.023, 0.27], ["F", 0.6384, 0.6384, -1.023, 0.27], ["F", 0.0, 0.6384, 1.023, 0.27], ["F", 0.3616, 0.3616, 1.023, 0.27], ["F", 0.6384, 0.0, 1.023, 0.27]], "relaxed_in": "r²SCAN+rVV10"}, "bulk_crystal": {"cell": {"a": 4.987, "b": 8.623, "c": 4.683, "beta": 110.46}, "sites": [["Cu", "4g", 0, 0.1665, 0], ["F", "4i", 0.2151, 0, 0.2333], ["F", "8j", 0.2444, 0.1796, 0.769]], "relaxed_in": "r²SCAN+rVV10", "starting_structure": "a calculated one from the Alexandria database"}}, "values": {"exfoliation_energy_meV_per_Å2": 14.4, "exfoliation_energy_meV_per_atom": 39, "layer_band_gap_eV": 1.78, "layer_gap_is_direct": true, "layer_least_direct_gap_within_one_spin_eV": 2.23, "layer_valence_top_at": "K", "layer_conduction_bottom_at": "K", "layer_band_gap_hse06_eV": 3.82, "layer_ionisation_energy_eV": 10.15, "layer_electron_affinity_eV": 8.38, "layer_magnetic_order": "ferromagnetic", "layer_net_moment_μB_per_formula_unit": 2.0, "layer_thickness_between_outermost_nuclei_Å": 2.05, "layer_strain_when_freed_percent": {"least": -0.1, "greatest": 0.1}, "layer_spacing_in_the_crystal_Å": 4.39, "shortest_contact_between_layers_Å": 2.81}, "ground_state": {"method": "r²SCAN+rVV10", "program": "dft", "energy_above_hull_meV_per_atom": 59, "magnetic_order": "antiferromagnetic"}, "notes_on_the_results": {"notes": ["The edges of the layer's gap belong to opposite spins.", "Where the edges lie is less sure than the gap, since other valleys may come close.", "In HSE06, by the DFT code, at the same positions and without spin–orbit coupling, the layer's gap is 3.82 eV. The crystal's gap in HSE06 is 3.82 eV.", "The remaining notes are on the crystal's structure and ground state.", "The crystal lies 59 meV per atom above another structure of this formula, one from our own calculations in space group R-3c."]}, "run_times": {"this_property": ["r²SCAN+rVV10 single point, 7 runs (16 atoms, 100 k-points, spin-polarised): 7 to 20 s each on 16 vCPUs (AMD EPYC), summing to 98 s.", "r²SCAN+rVV10 single point, 2 runs (8 atoms, 25 k-points, spin-polarised, cell with vacuum): 6 s each on 4 vCPUs (AMD EPYC).", "r²SCAN+rVV10 relaxation in a fixed cell, 2 runs (8 atoms, 25 k-points, spin-polarised, cell with vacuum): 7 s (4 steps) and 8 s (5 steps) on 4 vCPUs (AMD EPYC).", "r²SCAN+rVV10 single point with band energies, 2 runs (8 atoms, 25 k-points, spin-polarised, cell with vacuum): 6 s (bands at 25 k-points) and 8 s (bands at 30 k-points) on 16 vCPUs (AMD EPYC).", "r²SCAN+rVV10 single point with band energies (8 atoms, 25 k-points, bands at 15 k-points, spin-polarised, cell with vacuum): 11 s on 4 vCPUs (AMD EPYC).", "HSE06 single point with band energies, 2 runs (bands at 3 k-points, spin-polarised): 23 s (16 atoms, 45 k-points) and 47 s (8 atoms, 48 k-points) on 16 vCPUs (AMD EPYC).", "Together these used 51 vCPU-minutes."]}}